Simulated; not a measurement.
{"formula": "Cs3Sr2USe6", "space_group": "C2/m", "property": "lattice thermal conductivity", "of": {"temperature_K": 600}, "method": {"name": "the phonons' Boltzmann equation with three-phonon, four-phonon and isotope scattering but none by spins, and wave-like tunnelling between branches, on forces from r²SCAN+rVV10", "program": "The DFT code, phono3py 4.13 and FourPhonon 1.3, with our own scripts for the force constants", "known_error": "In our test of r²SCAN near 300 K on 7 crystals with such strongly damped phonons, it was typically a factor of 1.4 from the measured value, and mostly too low. None of those was a metal or a magnet, or held hydrogen."}, "notes": ["The crystal is taken as perfectly ordered, and any mixing of its elements on one kind of site, as in a solid solution, would usually lower the conductivity, and greatly if their masses differ widely.", "The conductivity is a mean over directions, for the perfect lattice as it is at 0 K, whether or not that survives to this temperature.", "The force constants were fitted to the forces in 58 randomly displaced supercells, with Born charges found by perturbation theory with PBEsol+U, on the crystal as relaxed in that, with a U of 4 eV on uranium.", "The strongest bonds set the cubic forces' share, which says little of a loosely held atom.", "The carriers' medians are weighted by the heat that each mode carries, and that of the free path needn't be the product of the other two. These medians follow whichever modes still carry the heat, so more scattering can raise them.", "Branches are counted from the lowest at each wavevector.", "The phonons' mesh has 810 wavevectors, and a listed mode's share of the heat is that of all its equivalent wavevectors together. The modes nearest Γ also stand for the longer waves that the mesh misses, so their shares, and those of the lowest frequencies, depend on the mesh. The four-phonon rates are sampled at random, so the lifetime and share of a mode that is scattered mostly that way can be far off.", "Tunnelling between branches is in the conductivity, and is left out of the shares of the heat and of the medians.", "An element's sites are numbered in the order in which the structure lists them.", "The heat capacity and the diffusivity too are the vibrations' alone.", "Wavevectors q are in the reciprocal axes of the conventional cell. After ≡ comes the shortest equivalent one.", "The vibrations are calculated without spin–orbit coupling, which can shift them with such heavy atoms.", "The remaining notes are on the crystal's structure and ground state.", "A partly filled 5f shell has several states in r²SCAN, and a calculation can end in one that is up to 0.1 eV per atom above the lowest, with another gap and another ranking of the magnetic orders.", "The ground state's moments on uranium are the spins alone, without the orbital moments that spin–orbit coupling brings. The real moments on uranium, and their order, may be quite different, or they may vanish.", "r²SCAN puts the filled 5f levels of uranium too high and the empty ones too low, so the real gap may be much wider than r²SCAN's.", "With spin–orbit coupling a gap in r²SCAN+rVV10 is usually too narrow, so it needn't be nearer the real one than the gap without.", "r²SCAN+rVV10 can choose the wrong magnetic order, or give one to a crystal that really has none."], "caution": "Some of these results are doubtful; see the notes after them.", "values": {"conductivity_W_per_m_K": 0.69, "conductivity_by_axis_W_per_m_K": {"a": 0.76, "b": 0.69, "c": 0.63}, "isotopically_pure_conductivity_W_per_m_K": 0.7, "conductivity_in_100_nm_grains_W_per_m_K": 0.59, "conductivity_by_axis_within_one_100_nm_grain_W_per_m_K": {"a": 0.64, "b": 0.61, "c": 0.54}, "frequency_below_which_heat_is_carried_in_100_nm_grains_cm-1": {"50%": 33, "90%": 92}, "percent_of_heat_by_the_lowest_three_branches_in_100_nm_grains": 64, "lattice_thermal_diffusivity_mm2_per_s": 0.59, "isochoric_heat_capacity_MJ_per_m3_K": 1.18, "heat_carriers": {"median_free_path_nm": 11, "median_speed_km_per_s": 1.6, "median_lifetime_ps": 6.2, "percent_of_heat_capacity_that_carries_half_the_heat": 1.2}, "frequency_below_which_heat_is_carried_cm-1": {"50%": 29, "90%": 88}, "percent_of_heat_by_frequency_cm-1": {"0 to 20": 29, "20 to 40": 39, "40 to 60": 14, "60 to 80": 5, "80 to 100": 7, "100 to 120": 2, "over 120": 5}, "percent_of_heat_by_branch": {"1": 31, "2": 22, "3": 18, "4": 3, "5": 3, "6": 2, "7 to 36": 22}, "modes_that_carry_the_most_heat": [{"branch": 3, "at": "q = (1/9, 0, 0)", "equivalent_wavevectors": 2, "frequency_cm-1": 16, "speed_km_per_s": 3.1, "lifetime_ps": 40, "percent_of_heat": 3.2}, {"branch": 3, "at": "q = (0, 0, 1/9)", "equivalent_wavevectors": 2, "frequency_cm-1": 15, "speed_km_per_s": 3.3, "lifetime_ps": 30, "percent_of_heat": 2.3}, {"branch": 2, "at": "q = (1/9, 0, −1/9)", "equivalent_wavevectors": 2, "frequency_cm-1": 10, "speed_km_per_s": 1.7, "lifetime_ps": 81, "percent_of_heat": 1.9}, {"branch": 3, "at": "q = (0, 1/5, 0)", "equivalent_wavevectors": 2, "frequency_cm-1": 16, "speed_km_per_s": 3.2, "lifetime_ps": 21, "percent_of_heat": 1.9}, {"branch": 1, "at": "q = (0, 1/5, 1/9)", "equivalent_wavevectors": 4, "frequency_cm-1": 12, "speed_km_per_s": 2.1, "lifetime_ps": 26, "percent_of_heat": 1.5}, {"branch": 1, "at": "q = (1/9, 1/5, 0)", "equivalent_wavevectors": 4, "frequency_cm-1": 11, "speed_km_per_s": 1.6, "lifetime_ps": 41, "percent_of_heat": 1.4}, {"branch": 1, "at": "q = (1/9, 0, 1/9)", "equivalent_wavevectors": 2, "frequency_cm-1": 14, "speed_km_per_s": 1.9, "lifetime_ps": 66, "percent_of_heat": 1.4}, {"branch": 3, "at": "q = (1/9, 1/5, −1/9)", "equivalent_wavevectors": 4, "frequency_cm-1": 23, "speed_km_per_s": 3.0, "lifetime_ps": 10, "percent_of_heat": 1.3}], "heat_capacity_weighted_anharmonic_linewidth_percent_of_frequency": 4.1, "that_linewidth_without_four_phonon_scattering_percent": 2.7, "cubic_forces_at_classical_thermal_displacements_percent_of_harmonic": 29, "four_phonon_percent_of_heat_carrying_phonons_scattering": 18, "tunnelling_percent_of_conductivity": 20}, "structure": {"cell": {"a": 7.648, "b": 13.207, "c": 8.641, "beta": 106.99}, "sites": [["Cs", "2a", 0, 0, 0], ["Cs", "4g", 0, 0.3232, 0], ["Sr", "4h", 0, 0.1656, 0.5], ["U", "2d", 0, 0.5, 0.5], ["Se", "4i", 0.2658, 0, 0.6951], ["Se", "8j", 0.2136, 0.3495, 0.6898]], "relaxed_in": "r²SCAN+rVV10", "starting_structure": "a calculated one from the Alexandria database"}, "ground_state": {"method": "r²SCAN+rVV10", "program": "dft", "energy_above_hull_meV_per_atom": 0, "magnetic_order": "antiferromagnetic"}, "notes_on_the_results": {"notes": ["The forces are those of the antiferromagnetic state that was calculated, at 0 K. Its spins then have less symmetry than the crystal, so the fit averages the force constants over their domains, and misses the harmonic forces by 0.3%. Heat that the spins carry is left out, and so is their scattering of phonons. That scattering would lower the lattice's part, above all where the spins are disordered. In our test at 300 K, MnF₂, MnO and MnTe, and NiO and Fe₂O₃ with a U, came out at 0.7 to 1.4 times their measured conductivities, but Cr₂O₃ at 3.4 times.", "The conductivity would be 23% higher without four-phonon scattering, and unchanged in the relaxation-time approximation.", "Our own correction for the longest sound waves, which phono3py's mesh samples poorly, gives 9% of the conductivity.", "The grains' walls are taken to scatter every phonon. The conductivity in grains includes 0.14 W/(m K) of tunnelling, which was calculated again with the walls' scattering added to the modes' widths. The values by axis within one grain include tunnelling.", "Tunnelling isn't calculated again for the mean values without four-phonon scattering and with one isotope of each element, but is held at 0.14 W/(m K).", "By the fitted force constants, the lowest optical mode at Γ is 43 cm⁻¹, with 88% of its kinetic energy on Cs (85% on Cs1); and the lowest mode of the waves that double the cell, at the zone-boundary point q = (1, 0, 0) ≡ (0, 1, 0), is 29 cm⁻¹, with 60% of its kinetic energy on Cs (47% on Cs1 and 13% on Cs2), 21% on Se (11% on Se2 and 11% on Se1) and 14% on U. Under 40 cm⁻¹ the fit can be off by tens of cm⁻¹, and can hide a weak instability. A mode can be low because its atoms are heavy, so these shares needn't show which atom is held most loosely.", "At 600 K its phonons are strongly damped. Heat then also shifts their frequencies, which is left out, and can change the value by a third or more.", "A separate calculation of its harmonic spectrum, by frozen waves, found no imaginary mode at its own wavevectors.", "The remaining notes are on the crystal's structure and ground state.", "The spins lie 7.6 Å or more apart and hardly couple, so they would be paramagnetic at all but the lowest temperatures.", "The ground state's band edges weren't searched for again with spin–orbit coupling, so its gap with that may be too wide."]}, "run_times": {"this_property": ["Drawing of randomly displaced supercells: 2 s on 4 vCPUs (Intel Xeon).", "r²SCAN+rVV10 single point, 62 runs (spin-polarised): from 68 s (72 atoms, 4 k-points) to 10 min (120 atoms, 2×2×2 k-mesh) on 16 vCPUs (Intel Xeon), summing to 3.5 h.", "PBEsol+U single point, 4 runs (24 atoms, spin-polarised): from 36 s (18 k-points) to 3.0 min (64 k-points) on 16 vCPUs (Intel Xeon), summing to 6.6 min.", "PBEsol+U single point, 2 runs (24 atoms, 8 k-points, spin-polarised, light settings): 82 to 91 s each on 4 vCPUs (Intel Xeon).", "PBEsol+U search for the lowest filling of the orbitals, 2 runs (24 atoms, 4 k-points, spin-polarised, light settings): 38 to 49 s each on 4 vCPUs (Intel Xeon).", "PBEsol+U relaxation, 2 runs (24 atoms, spin-polarised): 2.8 min (18 k-points, 5 steps) and 3.0 min (32 k-points, 2 steps) on 16 vCPUs (Intel Xeon).", "PBEsol+U single point with band energies, 3 runs (24 atoms, 60 k-points, spin-polarised): from 2.2 min (bands at 30 k-points) to 5.0 min (bands at 107 k-points) on 16 vCPUs (Intel Xeon), summing to 11 min.", "PBEsol+U DFPT permittivity and Born charges with their ground state (24 atoms, 32 k-points, 192-point k-mesh for the field's response in a reduced basis, spin-polarised): 21 min on 32 vCPUs (Intel Xeon).", "phono3py and FourPhonon, phonon Boltzmann transport with three-phonon scattering and randomly sampled four-phonon processes, after a fit of force constants to given forces (12 atoms, 810 three-phonon q-points): 6.7 min on 16 vCPUs (AMD EPYC).", "Together these used 75 vCPU-hours."]}}